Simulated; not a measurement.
{"formula": "Zr4FeZn3", "space_group": "P4/mmm", "property": "electric field gradients and quadrupole couplings", "method": {"name": "r²SCAN", "program": "dft", "known_error": "In our tests on 74 crystals, none a known magnet or with a U, 83 quadrupole couplings lay typically 10% from the measured ones, but small ones can be far off, and in four salts with nearly degenerate d orbitals Fe's Mössbauer splittings were mostly 1.6 to 3 times too large."}, "notes": ["The gradients are for atoms at rest. Vzz is the tensor's principal value of largest size. A coupling is the size of eQVzz/h, for the isotope's tabulated quadrupole moment Q (Stone, IAEA, INDC(NDS)-0833, 2021). A site's number counts its element's sites in the structure's order.", "The gradients are those of the magnetic state, whose order, uneven filling of the orbitals or slight distortion can give a site a gradient or an asymmetry that the structure's symmetry forbids. Where it makes a site's atoms differ, the largest is given. An NQR line leaves out the hyperfine field of that order, which would split it.", "The remaining notes are on the crystal's structure and ground state.", "r²SCAN puts the magnetic metals Cr, Fe and Co too low in energy beside many of their compounds, so one that has been made can seem unstable, most of all where that element is among its competing phases.", "r²SCAN can give a metal moments that are too large, or that the real one lacks, and can choose the wrong order."], "caution": "Some of these results are doubtful; see the notes after them.", "values": {"sites": {"Zr1": {"Vzz_1e21_V_per_m2": 0.74, "asymmetry": 0.0, "isotope": "91Zr", "quadrupole_coupling_size_MHz": 3.15, "highest_NQR_line_MHz": 0.945}, "Zr2": {"Vzz_1e21_V_per_m2": 0.0}, "Fe": {"Vzz_1e21_V_per_m2": -0.62, "asymmetry": 0.0}, "Zn1": {"Vzz_1e21_V_per_m2": 0.43, "asymmetry": 0.0, "Vzz_axis": "along c", "isotope": "67Zn", "quadrupole_coupling_size_MHz": 1.27, "highest_NQR_line_MHz": 0.38}, "Zn2": {"Vzz_1e21_V_per_m2": 0.14, "asymmetry": 0.0, "Vzz_axis": "along c", "isotope": "67Zn", "quadrupole_coupling_size_MHz": 0.425, "highest_NQR_line_MHz": 0.128}}}, "structure": {"cell": {"a": 3.296, "c": 13.209}, "sites": [["Zr", "2g", 0, 0, 0.1162], ["Zr", "2g", 0, 0, 0.3727], ["Fe", "1c", 0.5, 0.5, 0], ["Zn", "1d", 0.5, 0.5, 0.5], ["Zn", "2h", 0.5, 0.5, 0.2456]], "relaxed_in": "r²SCAN", "starting_structure": "a calculated one from the Alexandria database"}, "ground_state": {"method": "r²SCAN", "program": "dft", "energy_above_hull_meV_per_atom": 25, "magnetic_order": "antiferromagnetic", "kind_of_order_is_decided_in_this_method": false}, "notes_on_the_results": {"notes": ["At Zr2, Vzz is under 0.005 in size, and is counted as zero.", "At Zr1 and Fe, a coarser mesh of k-points may change the gradient by up to a quarter, or by 0.04 × 10²¹ V/m² where it is small.", "The remaining notes are on the crystal's structure and ground state.", "The magnetic order is undecided, since the lowest states are too close to rank with confidence."]}, "run_times": {"this_property": ["r²SCAN single point with electric field gradients, 2 runs (16 atoms, spin-polarised): 66 s (324 k-points) and 1.8 min (784 k-points) on 16 vCPUs (AMD EPYC)."]}}